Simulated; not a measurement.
{"formula": "CH4N2S", "space_group": "Pnma", "property": "refractive index and optical absorption", "method": {"name": "r²SCAN+rVV10 by independent particles, moved to HSE06's gap, without excitons, local fields, phonons or spin–orbit coupling", "program": "dft", "known_error": "In our tests on three crystals of molecules or rare-gas atoms the refractive index was 6 to 9% too high, partly because their relaxed cells are denser than the measured ones."}, "notes": ["Local fields, which are strong in a molecule or a molecular ion, would lower the index most along its bonds, and can halve the birefringence.", "The onsets rest on HSE06's gap, which is too narrow in such crystals, and leave out excitons, which lower a real edge and so take back much of that error, or reverse it. In our two tests, that gap lay 0.3 and 0.4 eV above the measured edge of absorption.", "Coordinates of k are in the reciprocal axes of the conventional cell.", "The remaining notes are on the crystal's structure and ground state.", "In a crystal of molecules, the gap in r²SCAN+rVV10 was typically 35 to 45% narrower than by G₀W₀ in our tests."], "values": {"refractive_index_at_long_wavelengths": 1.81, "electronic_permittivity": 3.28, "refractive_index_at_589_nm": 1.86, "refractive_index_at_589_nm_by_polarisation": {"along a": 1.7, "along b": 1.91, "along c": 1.95}, "birefringence_at_long_wavelengths": 0.22, "birefringence_at_589_nm": 0.248, "abbe_number": 24, "onset_of_direct_absorption_at_1_per_μm_eV": 4.46, "onset_above_band_gap_eV": 0.03, "onset_of_direct_absorption_at_10_per_μm_eV": 4.66, "direct_absorption_at_589_nm_per_μm": 0, "efficiency_of_an_ideal_solar_cell_0.5_μm_thick_by_direct_absorption_percent": 0.0}, "structure": {"cell": {"a": 7.338, "b": 8.417, "c": 5.365}, "sites": [["C", "4c", 0.0992, 0.25, 0.1677], ["H", "8d", 0.0922, 0.009, 0.2133], ["H", "8d", 0.1817, 0.1171, 0.4632], ["N", "8d", 0.1367, 0.1142, 0.2847], ["S", "4c", 0.5094, 0.25, 0.6267]], "relaxed_in": "r²SCAN+rVV10", "starting_structure": "a measured one from the Crystallography Open Database"}, "ground_state": {"method": "r²SCAN+rVV10", "program": "dft", "energy_above_hull_meV_per_atom": 20, "magnetic_order": "none"}, "notes_on_the_results": {"notes": ["Every transition is moved up by 0.79 eV, which makes the least direct gap 4.46 eV, as in HSE06. The band gap in HSE06 is 4.43 eV, and without phonons nothing is absorbed between the two.", "The transition across r²SCAN+rVV10's least direct gap, at a point near k = (0, 0, 0.43), is allowed: its Kane energy 2|p|²/m is 1.42 eV, as a mean over polarisations (0.00 along a, 0.00 along b and 4.3 along c).", "Some polarisation reaches 1 per μm at 4.46 eV, and at 4.92 eV all of them do, a spread of 0.46 eV. By axis, it is first reached at 4.52 eV along a, 4.92 eV along b and 4.46 eV along c.", "Up to 11 eV, the mean ε₂, smoothed by 0.1 eV, has peaks of 3.4 at 5.6 eV, 3.5 at 6.9 eV, 3.4 at 8.4 eV and 2.8 at 9.4 eV.", "The remaining notes are on the crystal's structure and ground state.", "Its volume ends 8% smaller than in the measured structure from which it began. The calculation leaves out thermal and zero-point expansion."]}, "run_times": {"this_property": ["HSE06 single point with band energies (32 atoms, 16 k-points, bands at 2 k-points): 12 s on 16 vCPUs (AMD EPYC).", "r²SCAN+rVV10 single point with independent-particle optics (32 atoms, 48 k-points, 24-point k-mesh for the optics, 128 bands, k·p interpolation between the k-points): 56 s on 4 vCPUs (AMD EPYC).", "r²SCAN+rVV10 single point with independent-particle optics (32 atoms, 48 k-points, 1 k-point for the optics, 50 empty bands): 27 s on 4 vCPUs (AMD EPYC).", "Together these used 8.7 vCPU-minutes."]}}